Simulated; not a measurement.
{"material": "amorphous Zn₅₅In₂₄Ga₂₁ oxide", "nominal_atomic_percent": {"Ga": 9.44, "In": 10.79, "O": 55.06, "Zn": 24.72}, "how_its_cells_were_made": "The learned potential PET-MAD-S 1.6 cooled 6 melts of about 99 atoms (starting temperature 2800 to 3500 K) at 62 to 77 K/ps, with its pressure corrected to DFT's, to 45% of their starting temperature, and then to 300 K in a few ps. VASP, in r²SCAN+rVV10 without spin, then relaxed each glass's atoms and volume at 0 K. Springs kept the hot anions from pairing. So fast a quench leaves more disorder than a real glass has, and the composition may really crystallise or unmix.", "cell": "Number 6 of 6. One cell's values scatter about the glass's.", "atoms_in_the_cell": {"Ga": 9, "In": 11, "O": 55, "Zn": 25}, "structure": {"method": "A learned potential's quench, last relaxed in r²SCAN+rVV10 by our DFT code.", "cubic_cell_side_angstrom": 10.671, "positions_angstrom": {"Ga": [[1.39, 4.52, 6.87], [10.61, 8.51, 3.18], [10.17, 6.84, 0.56], [0.81, 2.94, 4.23], [3.3, 4.18, 0.42], [2.38, 8.62, 0.96], [7.73, 7.37, 9.69], [8.26, 10.24, 7.85], [8.54, 4.17, 0.55]], "In": [[4.54, 5.12, 5.81], [2.55, 6.04, 2.85], [5.49, 7.45, 7.74], [8.28, 3.38, 3.82], [6.56, 4.23, 8.85], [2.5, 9.99, 8.57], [2.25, 7.93, 5.86], [2.68, 1.47, 5.99], [9.46, 2.66, 6.83], [2.0, 6.29, 9.33], [1.2, 2.38, 9.5]], "O": [[5.87, 9.37, 4.28], [7.79, 0.29, 3.14], [8.5, 5.39, 4.32], [0.93, 7.28, 4.16], [0.22, 3.68, 8.1], [2.31, 2.6, 0.67], [4.75, 0.98, 6.04], [5.85, 7.68, 9.91], [7.54, 7.24, 7.87], [2.69, 9.97, 5.08], [9.12, 9.01, 9.0], [3.57, 7.62, 1.92], [6.26, 6.64, 2.56], [1.09, 0.28, 9.8], [6.07, 6.63, 5.73], [9.1, 1.17, 8.28], [3.92, 8.72, 7.18], [6.13, 9.5, 1.23], [1.28, 4.47, 3.22], [0.99, 9.17, 7.1], [8.8, 8.3, 3.3], [7.32, 3.78, 2.02], [4.93, 5.39, 7.89], [3.96, 4.49, 2.23], [2.58, 10.28, 1.62], [4.22, 0.12, 9.71], [0.55, 8.16, 1.4], [0.19, 10.24, 3.69], [2.0, 6.23, 7.19], [2.52, 4.24, 9.23], [9.24, 0.14, 0.81], [4.91, 1.56, 2.01], [8.52, 7.75, 0.64], [2.48, 8.26, 9.83], [7.48, 2.79, 10.28], [9.84, 6.45, 6.64], [10.07, 2.57, 3.07], [9.6, 5.42, 1.6], [5.43, 3.7, 4.47], [7.97, 2.16, 5.42], [5.62, 2.73, 7.74], [2.96, 3.7, 6.28], [10.59, 6.56, 9.47], [4.99, 3.84, 10.39], [1.95, 5.56, 0.73], [6.48, 10.15, 8.24], [8.13, 4.3, 7.38], [7.97, 5.44, 9.94], [0.13, 4.12, 5.53], [8.89, 9.73, 6.19], [3.59, 6.65, 4.66], [2.68, 1.5, 8.04], [0.48, 1.6, 5.78], [2.41, 1.94, 3.91], [10.13, 3.14, 0.12]], "Zn": [[8.04, 9.43, 1.64], [6.12, 2.35, 5.85], [6.02, 2.6, 0.85], [4.6, 9.8, 5.62], [3.89, 3.47, 8.2], [10.32, 9.86, 10.21], [7.85, 9.67, 4.59], [8.2, 6.52, 2.72], [5.11, 0.9, 8.09], [9.61, 0.77, 2.63], [3.99, 2.81, 3.25], [9.55, 5.3, 8.35], [7.89, 6.02, 6.23], [5.79, 4.81, 2.74], [5.41, 7.5, 4.11], [0.58, 3.92, 1.52], [3.45, 0.99, 0.64], [0.04, 10.39, 5.76], [5.36, 7.66, 1.16], [8.94, 1.56, 10.19], [5.86, 0.04, 2.76], [10.05, 8.07, 7.54], [2.14, 0.0, 3.38], [5.79, 9.72, 10.04], [10.36, 5.89, 4.81]]}}, "density": {"method": "The volume that VASP's r²SCAN+rVV10 gave after the learned potential's quench.", "known_error": "It was 4% from the measured density (root mean square) in 45 oxide glasses and dense films.", "g_per_cm3": 6.02}, "thermal_conductivity": {"method": "Calculated by the harmonic theory of Allen and Feldman, in r²SCAN+rVV10 without spin, by our plane-wave PAW DFT code. That relaxed the cell's atoms again at its volume, to 0.003 eV/Å, and found its force constants by perturbation theory, at 500 eV and Γ. They were interpolated to 4×4×4 wavevectors, with the long-ranged forces of the Born charges. A mode's diffusivity sums its couplings to the others by the heat flux, and we gave that sum's delta function a Gaussian's standard deviation of 0.97 meV, which is four spacings of the lower half of the modes. The modes have Bose–Einstein statistics, and the structure is frozen at every temperature. Anharmonicity, the long free paths of sound waves, any electrons' heat and a film's interfaces are left out.", "known_error": "It usually reads low, and it failed its check on films. For about 55 bulk oxide glasses at room temperature, it gave a median 0.8 of the measured value, and 0.65 to 1.1 for eight in ten. About a quarter of those were measured as diffusivities, which we multiplied by our own heat capacities. For 19 oxide and nitride films the median was 0.8 too, but that range was 0.5 to 1.6, and it predicted the changes between one laboratory's films no better than assuming none. In–Zn and In–Ga–Zn oxides read 0.45 to 0.75, and no oxide of Hf or Zr could be checked. Other temperatures are nearly unchecked, and the cold values can be much lower still, as Si₃N₄'s was at 100 K.", "at_300_k_w_per_m_k": 0.826, "along_x_y_and_z_at_300_k_w_per_m_k": [0.809, 0.799, 0.869], "by_temperature_w_per_m_k": {"100 K": 0.486, "150 K": 0.626, "200 K": 0.719, "250 K": 0.783, "300 K": 0.826, "400 K": 0.878, "500 K": 0.905, "600 K": 0.922}}, "dielectric_response": {"method": "Perturbation theory in r²SCAN+rVV10 by our DFT code, on a shifted 2×2×2 mesh, with the ions' part from the harmonic modes at Γ. One soft mode can dominate that part in a cell.", "known_error": "These weren't themselves checked against measurements. In 356 oxide cells both constants were a median 2% above those of a method in VASP, whose static constant erred by about 25% against measured oxides. That one was 1.6 to 1.8 times too high for five of nine films with much La or Zr, and only 0.4 to 0.6 of the four highest measured constants, those of Nb₂O₅, SrTa₂O₆, LaLuO₃ and a bismuth borate.", "electronic_dielectric_constant": 4.25, "static_dielectric_constant": 14.7, "mean_born_charges_e": {"Ga": 2.9, "In": 3.24, "O": -2.09, "Zn": 2.12}}, "run_times": ["r²SCAN+rVV10 relaxation, perturbation theory with a field and Allen–Feldman sums in our DFT code (100 atoms): 818 s on 16 vCPUs (AMD EPYC)."]}